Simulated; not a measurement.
{"formula": "MgPd2As", "space_group": "Cmcm", "property": "Bader charges", "method": {"name": "r²SCAN, with Bader's analysis of the density", "program": "our DFT code", "known_error": "In our tests on over 100 crystals, our DFT code's and VASP's mean charges of an element differed by 0.01 e in the median, and by about 0.3 e at most, in perchlorates, where our DFT code's match a calculation with all the electrons."}, "notes": ["A Bader charge is not an oxidation state: in a salt it's usually smaller, and in an alloy it also counts how the atoms share the space.", "Our own script averages the atoms' charges, and gives any maximum of the density on a bond between two like atoms of a non-metal or metalloid to those atoms.", "Electrons between the atoms, as in an electride, count as an atom's unless the density has a maximum there."], "structure": {"cell": {"a": 3.415, "b": 10.668, "c": 7.199}, "sites": [["Mg", "4c", 0, 0.0281, 0.25], ["Pd", "8f", 0, 0.3675, 0.0516], ["As", "4c", 0, 0.7519, 0.25]], "relaxed_in": "r²SCAN", "starting_structure": "a calculated one from the Alexandria database"}, "values": {"mean_charges_e": {"Mg": 1.62, "Pd": -0.67, "As": -0.28}, "mean_basin_volumes_Å3": {"Mg": 6.0, "Pd": 20.8, "As": 18.0}}, "ground_state": {"method": "r²SCAN", "program": "our DFT code", "energy_above_hull_meV_per_atom": 51, "magnetic_order": "none"}, "notes_on_the_results": {"notes": ["The remaining notes are on the crystal's structure and ground state.", "Another structure of this formula, one from Alexandria in space group Pnma, lies 35 meV per atom below the crystal."]}, "run_times": {"this_property": ["Our DFT code, r²SCAN single point with Bader charges (8 atoms, 750 k-points): 39 s on 4 vCPUs (Intel Xeon)."]}}